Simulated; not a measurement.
{"formula": "Cs3NaCe3Te8", "space_group": "R-3m", "property": "orbital make-up of the electronic states", "method": {"name": "r²SCAN+rVV10, with Löwdin's projections of the states", "program": "our DFT code", "known_error": "In our tests on 61 crystals, our DFT code and VASP agreed within 0.05 eV on a centre and 1 point on a share nine times in ten, but another choice of orbitals often changes a share by 10 to 60% of itself, and typically moves a centre by 0.1 eV, or by 0.3 for an early metal's d and 0.7 for a metal's p."}, "notes": ["Our DFT code projects the states on free atoms' orbitals, made orthogonal by Löwdin's method, and our own script averages over energy, so counts and shares are approximate.", "A shell's centre is the mean energy of the middle 80% of its filled states, over all its element's atoms, and its marks are the means around their 10% and 90% points. Its count includes its share of the bonds, so a formally empty shell has one too.", "Energies are from the valence-band top, and states are counted down to −12 eV, or −17 for Cs 5p, Ce 5d, Te 5s and Te 5p. A shell may have gaps between its marks, so its centre is a mean and needn't be a level. Weight in a distant band can pull a mark far out, and the centre too.", "The shares of the highest filled and the lowest empty state are means over any states that are degenerate with them. Those within 0.3 eV can differ, since a flatter band nearby can outweigh that state.", "The rest of the states lies in shells that aren't named, such as most elements' outer s, or in no orbital, as between the atoms. Most metals' empty p shells aren't projected on, so their neighbours' counts and shares take in part of that weight.", "The empty d shell of Cs isn't projected on, so the other atoms' shares take in part of that weight.", "The d shell of Ce is wide enough to take in part of the neighbours' states, so its weight in the filled states can be too high.", "These states are calculated without spin–orbit coupling, which would split Ce 4f, Cs 5p and Te 5p.", "The remaining notes are on the crystal's structure and ground state.", "r²SCAN leaves the 4f electron of trivalent Ce at the Fermi level, which can make an insulator a metal. A partly filled 4f shell has several states in r²SCAN, and a calculation can end in one that is up to 0.1 eV per atom above the lowest.", "With spin–orbit coupling a gap in r²SCAN+rVV10 is usually too narrow, so it needn't be nearer the real one than the gap without."], "caution": "The crystal's structure or ground state is in some doubt; see the notes after the results.", "structure": {"cell": {"a": 9.097, "c": 26.503}, "sites": [["Cs", "9d", 0.5, 0, 0.5], ["Na", "3a", 0, 0, 0], ["Ce", "9e", 0.5, 0, 0], ["Te", "6c", 0, 0, 0.2688], ["Te", "18h", 0.1565, 0.8435, 0.6028]], "relaxed_in": "r²SCAN+rVV10", "starting_structure": "a calculated one from the Alexandria database"}, "values": {"filled_shells": {"Cs 5p": {"electrons_per_atom": 6.0, "centre_eV": -8.63, "lower_mark_eV": -9.0, "upper_mark_eV": -8.5}, "Ce 5d": {"electrons_per_atom": 2.2, "centre_eV": null, "lower_mark_eV": null, "upper_mark_eV": -1.1}, "Ce 4f": {"electrons_per_atom": 1.1, "centre_eV": -0.7, "lower_mark_eV": -1.4, "upper_mark_eV": -0.2}, "Te 5s": {"electrons_per_atom": 1.7, "centre_eV": -9.92, "lower_mark_eV": -10.5, "upper_mark_eV": -9.2}, "Te 5p": {"electrons_per_atom": 4.6, "centre_eV": -1.41, "lower_mark_eV": -2.4, "upper_mark_eV": -0.4}}, "shares_within_0.3_eV_of_the_valence_band_top_percent": {"Te 5p": 81, "Ce 4f": 14, "Ce 5d": 3, "the rest": 1}, "shares_within_0.3_eV_of_the_conduction_band_bottom_percent": {"Ce 4f": 97, "Te 5p": 2, "Ce 5d": 1, "the rest": 1}, "shares_of_the_highest_filled_state_percent": {"Te 5p": 78, "Ce 4f": 21, "the rest": 1}, "shares_of_the_lowest_empty_state_percent": {"Ce 4f": 99}}, "ground_state": {"method": "r²SCAN+rVV10", "program": "our DFT code", "energy_above_hull_meV_per_atom": 128, "magnetic_order": "none"}, "notes_on_the_results": {"notes": ["Part of Ce 5d lies far down, among the s bands, which pull its lower mark down to −8.8 eV, and can pull its centre too, which comes out at −2.43 eV, so neither is given as a value.", "The highest energy at which Cs 5p holds most of the states is −8.34 eV, and the next band begins 5.35 eV above that.", "The remaining notes are on the crystal's structure and ground state.", "In r²SCAN+rVV10, a gap as narrow as this crystal's is often half the real one, or less.", "Its Ce comes out tetravalent, with no moment, which is doubtful in a compound without N, O, F or Cl: in our tests Ce was trivalent in all 30 such compounds that had a gap and a measured structure, though most of their formulas ask for that. So the real crystal, if it exists, may have moments on Ce, and then a narrower gap or none, whatever the method's usual error."]}, "run_times": {"this_property": ["Our DFT code, r²SCAN+rVV10 single point with density of states (15 atoms, 4×4×4 k-mesh, 8×8×8 k-mesh for the density of states): 80 s on 16 vCPUs (Intel Xeon)."]}}